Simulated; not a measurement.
{"formula": "Bi2(SeO3)2(SeO4)", "space_group": "C2/c", "property": "electronic permittivity and Born charges", "method": {"name": "HSE06 perturbation theory, with the ions held, on the structure from r²SCAN", "program": "dft", "known_error": "In our tests of HSE06 on 19 crystals without moments, the electronic permittivity was typically 2% from the measured one, and at worst 35% too low."}, "notes": ["The indices and the reflectance, at normal incidence, hold well below the gap and above the vibrations, and the polarisability is by Clausius and Mossotti's relation. A single permittivity is a mean over directions, and the single index and the reflectance follow from the mean electronic permittivity. The principal indices are listed lowest first, and the birefringence is their spread.", "Tensors have x along a and y in the plane of a and b, and a Born tensor is that of the atom at its site's listed position, with a row for each direction of the field. An element's sites are numbered in the structure's order.", "The structure's stability wasn't tested in HSE06.", "The values leave out spin–orbit coupling.", "The remaining notes are on the crystal's structure and ground state.", "With spin–orbit coupling a gap in r²SCAN is usually too narrow, so it needn't be nearer the real one than the gap without."], "caution": "The crystal's structure or ground state is in some doubt; see the notes after the results.", "values": {"electronic_permittivity": 3.82, "refractive_index": 1.96, "principal_refractive_indices": [1.871, 1.948, 2.043], "birefringence": 0.172, "reflectance_below_the_gap": 0.104, "electronic_polarisability_Å3_per_formula_unit": 26.1, "electronic_permittivity_tensor": [[3.5, 0, -0.01], [0, 3.79, 0], [-0.01, 0, 4.17]], "born_charges_e": [{"site": "Bi", "mean": 4.7, "tensor": [[4.49, 0.48, -0.18], [0.22, 4.49, -0.28], [-0.06, 0.53, 5.11]]}, {"site": "Se1", "mean": 3.74, "tensor": [[3.84, 0, 1.46], [0, 3.25, 0], [0.19, 0, 4.13]]}, {"site": "Se2", "mean": 3.14, "tensor": [[1.87, -0.17, -0.31], [0.36, 3.43, 0.48], [0.05, -0.13, 4.13]]}, {"site": "O1", "mean": -1.75, "tensor": [[-1.56, 0.08, -0.63], [0.08, -1.34, -0.43], [-0.51, -0.4, -2.35]]}, {"site": "O2", "mean": -1.88, "tensor": [[-2.49, -0.99, -0.14], [-0.99, -1.53, 0.28], [0.04, 0.18, -1.6]]}, {"site": "O3", "mean": -2.1, "tensor": [[-1.38, 0.47, 0.72], [0.76, -1.82, -1.03], [1.43, -1.08, -3.1]]}, {"site": "O4", "mean": -1.86, "tensor": [[-1.21, -0.05, -0.66], [0.5, -1.66, 0.72], [-1.31, 0.55, -2.69]]}, {"site": "O5", "mean": -2.13, "tensor": [[-1.64, -0.29, 0.47], [0.95, -3.19, 0.64], [0.26, 0.71, -1.55]]}]}, "structure": {"cell": {"a": 16.002, "b": 7.569, "c": 8.092, "beta": 113.03}, "sites": [["Bi", "8f", 0.18, 0.1535, 0.1506], ["Se", "4e", 0, 0.8922, 0.25], ["Se", "8f", 0.1262, 0.4273, 0.4671], ["O", "8f", 0.0195, 0.227, 0.9318], ["O", "8f", 0.0927, 0.0133, 0.3052], ["O", "8f", 0.1297, 0.3748, 0.2653], ["O", "8f", 0.1913, 0.2715, 0.6112], ["O", "8f", 0.2052, 0.3993, 0.0183]], "relaxed_in": "r²SCAN", "starting_structure": "a measured one from the Crystallography Open Database"}, "ground_state": {"method": "r²SCAN", "program": "dft", "energy_above_hull_meV_per_atom": 0, "magnetic_order": "none"}, "notes_on_the_results": {"notes": ["The field's k-mesh was a little too coarse. So the response is corrected by two thirds of the change that r²SCAN shows from that mesh to a converged one, since HSE06's electronic permittivity changed by about that share in our tests. Uncorrected, its mean is 3.77.", "The remaining notes are on the crystal's structure and ground state.", "The ground state's band edges weren't searched for again with spin–orbit coupling, so its gap with that may be too wide.", "Without spin–orbit coupling, a wide gap in r²SCAN of an oxide of Bi is typically within about 10% of the measured edge of absorption."]}, "run_times": {"this_property": ["HSE06 single point (30 atoms, 6 k-points): 64 s on 16 vCPUs (AMD EPYC).", "HSE06 DFPT permittivity and Born charges with their ground state (30 atoms, 6 k-points): 8.2 min on 16 vCPUs (AMD EPYC).", "r²SCAN DFPT permittivity and Born charges with their ground state, 2 runs (30 atoms): 53 s (6 k-points) and 9.1 min (3×3×3 k-mesh, 4×4×4 k-mesh for the field's response in a reduced basis) on 16 vCPUs (AMD EPYC).", "Together these used 5.1 vCPU-hours."]}}